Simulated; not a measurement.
{"formula": "Nd2Ni2In", "space_group": "P4/mbm", "property": "electric field gradients and quadrupole couplings", "method": {"name": "r²SCAN", "program": "our DFT code", "known_error": "In our tests on 74 crystals, 83 quadrupole couplings of various elements lay typically 10% from the measured ones, and within 25% four times in five, though small ones can be far off."}, "notes": ["The gradients are for atoms at rest. Vzz is the tensor's principal value of largest size. A coupling is the size of eQVzz/h, for the isotope's tabulated quadrupole moment Q (Stone, IAEA, INDC(NDS)-0833, 2021).", "Spin–orbit coupling is left out, which can move the gradients at and beside In. In our tests it moved some heavy elements' by next to nothing, and Bi's in Bi₂Se₃ by over half.", "The gradient at Ni is less sure than the known error says. In our repeats of gradients over 0.3 × 10²¹ V/m² that passed our other checks, our DFT code's and VASP's sizes differed by over a quarter at 17 of 48 sites of Ni and 12 of 44 of Ir, against 4% of all others.", "In our tests on five metals of lanthanides with 4f in the core, each relaxed in both codes, our DFT code's and VASP's gradients at atoms other than the lanthanide and Pt differed by up to a quarter, and small ones and their asymmetries by more.", "Any hyperfine field from the 4f moments of Nd is left out.", "The remaining notes are on the crystal's structure and ground state.", "A real form can lie above another if it is made at high pressure or temperature. DFT can also misrank two forms, as r²SCAN puts rutile above anatase, and hcp Co above bcc.", "Nd is calculated as trivalent, with its 4f electrons held in the core, so their moment and levels are left out. Its PAW file is pslibrary's, regenerated with an added f projector that was set by agreement with VASP."], "caution": "Some of these results are doubtful; see the notes after them.", "values": {"sites": {"Nd": {"Vzz_1e21_V_per_m2": null}, "Ni": {"Vzz_1e21_V_per_m2": 5.92, "asymmetry": 0.07, "isotope": "61Ni", "quadrupole_coupling_size_MHz": 23.2, "highest_NQR_line_MHz": 11.6}, "In": {"Vzz_1e21_V_per_m2": 6.77, "asymmetry": 0.07, "Vzz_axis": "along c", "isotope": "115In", "quadrupole_coupling_size_MHz": 126, "highest_NQR_line_MHz": 21.1}}}, "structure": {"cell": {"a": 7.507, "c": 3.815}, "sites": [["Nd", "4g", 0.1785, 0.6785, 0], ["Ni", "4h", 0.3844, 0.8844, 0.5], ["In", "2b", 0, 0, 0.5]], "relaxed_in": "r²SCAN", "starting_structure": "a calculated one from the Materials Project"}, "ground_state": {"method": "r²SCAN", "program": "our DFT code", "energy_above_hull_meV_per_atom": 25, "magnetic_order_without_4f_moments": "none"}, "notes_on_the_results": {"notes": ["In 10²¹ V/m², Vzz comes out as −3.12 (asymmetry 0.92) at Nd. That isn't given as a value, since the 4f electrons are frozen as a round shell, which leaves out their own gradient.", "By Löwdin's projections, In's p orbital along the axis of Vzz holds 0.72 electrons, and the two across it 0.85 each on average. These counts move charge from anions to cations, so they compare only between sites with like neighbours, and to about 0.03 electron. In our tests an imbalance of under 0.2 electron followed the gradient poorly.", "At Ni, a coarser mesh of k-points may change the gradient by up to a quarter, or by 0.04 × 10²¹ V/m² where it is small.", "Where the asymmetry is near 1, Vzz's sign and axis say little.", "The remaining notes are on the crystal's structure and ground state.", "The crystal's relaxation began in space group Pbam with 10 atoms in the primitive cell, and ended within 0.03 Å of the higher symmetry of space group P4/mbm.", "The crystal lies 25 meV per atom above another structure of this formula, one built by analogy with a form of Sm₂Ni₂In, in space group Cmmm."]}, "run_times": {"this_property": ["Our DFT code, r²SCAN single point with electric field gradients, 2 runs (10 atoms): 19 s (882 k-points) and 35 s (1,792 k-points) on 16 vCPUs (AMD EPYC).", "Our DFT code, r²SCAN single point (10 atoms, 400 k-points): 40 s on 4 vCPUs (AMD EPYC).", "Together these used 17 vCPU-minutes."]}}